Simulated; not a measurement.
{"material": "Rh(111) on WO₃(010) (monoclinic tungsten trioxide structure)", "family": "metal films on oxides and halides", "design": {"metal": "Rh(111)", "substrate": "WO3(010)"}, "interface": "Rh(111) on WO₃(010) (monoclinic tungsten trioxide structure)", "metal_structure": "fcc", "model": "A clean film on a clean face, at 0 K. It is strained to a common cell with at least six of its atoms to a layer, and never to a smaller one or a multiple of that, even where the two lattices match, so it usually meets the face at many different sites. The work of adhesion is the work to part them, or twice the metal's surface energy if that is less. The contact angle follows from it by the Young–Dupré equation.", "method": "r²SCAN+rVV10 with PAW at 450 eV, in the DFT code. The learned potential PET-MAD searched for the face's reconstruction and the film's placing, and DFT relaxed the lowest that it found, with the ceramic's lower half held and the film's outer layers rigid. There is no dipole correction. Each material's crystal and surface energy, and an insulator's band edges, were calculated once beforehand, and aren't among this design's timed runs.", "check_against_measurements": {"summary": "The work of adhesion was compared with published wetting, mostly read at second hand (Harding 1970, Ogino 1973, Li 1992, Gladkikh 2015, and others). Nearly all is of liquid drops, whose works were divided by 0.78, the median ratio of the liquids' measured tensions to the calculated surface energies. On 46 pairs, changes were 0.73 J/m² off, against 0.84 for predicting none, but changes of substrate alone were no better than predicting none, and Fe, Co and Ni on silica came out about 1 J/m² too low. So the least change is supported only for a change of metal. A single contact angle, fitted to all pairs, does better, at 0.60. Pairs that reacted in the laboratory were left out, though some are allowed here, such as Ti on MgO. The angle was not scored, and the height and the barrier are unchecked. Three pairs that were found later, on Y₂O₃ and BaTiO₃, were missed by 0.4 to 0.6 J/m², and leave those figures nearly as they are. Only 16 of the listed crystals were compared, so the rest are unchecked, as are films of Sb, Bi and compounds.", "properties": {"work of adhesion": {"bar": "missed, with an error in a change of 0.73 J/m² where at most 0.45 was allowed, and 73% of signs right where 80% were needed", "least_change_taken_as_resolved": "0.8 J/m²"}}, "failed": {"a work of adhesion's change between two substrates": "an error in a change of 0.68 J/m², against a bar of 0.45 and 0.60 for predicting no change"}}, "warnings": ["A barrier below about 1 eV may be no barrier at all, since r²SCAN's Fermi level stops near its own conduction edge, which lies up to 0.8 eV below HSE06's.", "There is no Hubbard U, and no spin unless the metal is a magnet, so electrons that pass to the oxide's cations are poorly described."], "work_of_adhesion_J_per_m2": 0.8, "work_to_part_J_per_m2": 0.8, "work_to_part_before_sides_relax_J_per_m2": 1.01, "work_to_part_by_PET_MAD_J_per_m2": 0.47, "contact_angle_degrees": 134, "metal_surface_energy_J_per_m2": 2.67, "ceramic_surface_energy_mean_of_both_faces_J_per_m2": 0.78, "first_layer_above_highest_ceramic_atom_angstrom": 1.86, "first_layer_to_nearest_ceramic_atom": {"Rh–O": {"least_angstrom": 1.97, "mean_angstrom": 2.99}, "Rh–W": {"least_angstrom": 3.69, "mean_angstrom": 4.16}}, "in_the_top_angstrom_of_a_cell_of_the_bare_face": "2 O", "area_angstrom2": 110.9, "film_principal_strains": [0.0295, 0.0193], "angle_as_laid_between_film_shortest_in_plane_bond_and_face_shortest_repeat_degrees": 19.1, "k_mesh": [4, 2, 1], "electron_barrier_with_HSE06_edges_eV": 0.11, "ceramic_HSE06_gap_on_its_mesh_eV": 3.1, "barrier_range_over_the_middle_atoms_eV": 0.45, "barrier_definition": "The bulk's HSE06 conduction edge, lined up on the electrostatic potential at the slab's middle atoms, less the slab's r²SCAN+rVV10 Fermi level. The range is the span of those atoms' line-ups. That span is between single sites of a thin, relaxed slab, and isn't the mean's error. In 173 test designs the innermost atoms alone moved the mean by at most about 0.25 eV.", "bulk_HSE06_and_r2SCAN_edges_seconds_on_16_CPUs": 1172, "crystals": ["WO₃ is indexed in P21/c, with a = 7.277 Å, b = 7.432 Å, c = 10.402 Å, β = 132.9°, as DFT relaxed it. It started from the Crystallography Open Database's entry 2106382, which PET-MAD relaxed first."], "structure_relaxed_by_PET_MAD": {"cell_angstrom": [[-4.955, 5.329, 0.0], [-10.892, -10.657, 0.0], [0.0, 0.0, 35.172]], "elements": ["O", "O", "O", "O", "O", "O", "O", "O", "O", "O", "W", "W", "O", "O", "W", "W", "W", "W", "O", "O", "W", "W", "O", "O", "O", "O", "O", "O", "O", "O", "O", "O", "O", "O", "O", "O", "O", "O", "O", "O", "O", "O", "W", "W", "O", "O", "W", "W", "W", "W", "O", "O", "W", "W", "O", "O", "O", "O", "O", "O", "O", "O", "O", "O", "O", "O", "O", "O", "O", "O", "O", "O", "O", "O", "W", "W", "O", "O", "W", "W", "W", "W", "O", "O", "W", "W", "O", "O", "O", "O", "O", "O", "O", "O", "O", "O", "O", "O", "O", "O", "O", "O", "O", "O", "O", "O", "W", "W", "O", "O", "W", "W", "W", "W", "O", "O", "W", "W", "O", "O", "O", "O", "O", "O", "O", "O", "O", "O", "Rh", "Rh", "Rh", "Rh", "Rh", "Rh", "Rh", "Rh", "Rh", "Rh", "Rh", "Rh", "Rh", "Rh", "Rh", "Rh", "Rh", "Rh", "Rh", "Rh", "Rh", "Rh", "Rh", "Rh", "Rh", "Rh", "Rh", "Rh", "Rh", "Rh", "Rh", "Rh", "Rh", "Rh", "Rh", "Rh", "Rh", "Rh", "Rh", "Rh", "Rh", "Rh", "Rh", "Rh", "Rh", "Rh", "Rh", "Rh", "Rh", "Rh", "Rh", "Rh", "Rh", "Rh", "Rh", "Rh", "Rh", "Rh", "Rh", "Rh", "Rh", "Rh", "Rh", "Rh", "Rh", "Rh", "Rh", "Rh"], "positions_angstrom": [[-7.886, 0.267, 5.506], [-13.332, -5.062, 5.506], [-4.631, 2.788, 5.5], [-10.078, -2.541, 5.5], [-6.612, -3.973, 7.449], [-12.058, -9.302, 7.449], [-1.372, -1.205, 7.168], [-6.818, -6.534, 7.168], [-6.393, -1.299, 7.172], [-11.839, -6.628, 7.172], [-2.588, -0.074, 7.977], [-8.034, -5.403, 7.977], [-6.269, 1.454, 7.33], [-11.715, -3.875, 7.33], [-5.461, -2.696, 7.947], [-10.907, -8.024, 7.947], [-4.825, 2.874, 7.171], [-10.271, -2.454, 7.171], [-3.939, -1.248, 7.955], [-9.386, -6.576, 7.955], [-7.607, 0.231, 7.167], [-13.053, -5.098, 7.167], [-3.675, 1.396, 7.634], [-9.122, -3.933, 7.634], [-3.988, -3.794, 7.674], [-9.434, -9.123, 7.674], [-14.489, -6.492, 7.599], [-9.043, -1.163, 7.599], [-5.77, -2.612, 9.642], [-11.216, -7.94, 9.642], [-2.152, -0.018, 9.65], [-7.598, -5.347, 9.65], [-7.35, 0.025, 9.49], [-12.796, -5.304, 9.49], [-5.255, 2.887, 9.48], [-10.701, -2.441, 9.48], [-4.104, -1.154, 11.272], [-9.55, -6.483, 11.272], [-3.635, 1.543, 11.218], [-9.081, -3.785, 11.218], [-3.922, -3.795, 11.185], [-9.368, -9.124, 11.185], [-2.76, -0.066, 11.748], [-8.206, -5.394, 11.748], [-9.214, -1.071, 11.279], [-14.661, -6.399, 11.279], [-5.391, -2.744, 11.793], [-10.837, -8.072, 11.793], [-4.925, 2.899, 11.188], [-10.371, -2.43, 11.188], [-11.989, -9.434, 11.836], [-6.543, -4.106, 11.836], [-7.568, 0.192, 11.204], [-13.015, -5.136, 11.204], [-6.404, 3.903, 11.801], [-11.85, -1.425, 11.801], [-6.691, -1.37, 11.801], [-12.137, -6.699, 11.801], [-6.222, 1.307, 11.624], [-11.668, -4.022, 11.624], [-4.888, -2.607, 13.429], [-10.335, -7.936, 13.429], [-2.996, 0.11, 13.436], [-8.442, -5.219, 13.436], [-8.197, 0.11, 13.567], [-13.643, -5.219, 13.567], [-4.643, 2.722, 13.574], [-10.089, -2.607, 13.574], [-6.482, -4.028, 15.29], [-11.93, -9.369, 15.32], [-1.51, -1.379, 15.211], [-6.968, -6.698, 15.155], [-6.632, -1.448, 15.152], [-12.091, -6.776, 15.182], [-2.386, 0.201, 15.743], [-7.838, -5.115, 15.691], [-6.305, 1.217, 15.192], [-11.758, -4.108, 15.181], [-5.147, -2.457, 15.716], [-10.605, -7.784, 15.742], [-5.16, 2.588, 15.199], [-10.621, -2.732, 15.194], [-4.014, -1.092, 15.71], [-9.475, -6.422, 15.725], [-7.945, -0.098, 15.239], [-13.396, -5.418, 15.242], [-3.692, 1.514, 15.819], [-9.152, -3.81, 15.816], [-3.88, -3.814, 15.79], [-9.336, -9.134, 15.778], [-14.742, -6.504, 15.734], [-9.298, -1.176, 15.728], [-5.527, -2.471, 17.46], [-10.986, -7.824, 17.487], [-2.139, 0.05, 17.499], [-7.574, -5.29, 17.44], [-7.302, -0.14, 17.348], [-12.777, -5.348, 17.353], [-5.538, 2.706, 17.373], [-11.051, -2.544, 17.346], [-3.854, -1.135, 19.182], [-9.332, -6.456, 19.115], [-3.708, 1.559, 19.278], [-9.16, -3.759, 19.035], [-8.842, 1.427, 19.07], [-14.293, -3.883, 19.29], [-2.394, 0.215, 19.614], [-7.866, -5.081, 19.529], [-9.158, -1.219, 19.151], [-14.61, -6.542, 19.049], [-5.057, -2.458, 19.524], [-10.519, -7.742, 19.562], [-5.214, 2.621, 19.056], [-10.667, -2.671, 19.015], [-11.943, -9.224, 19.654], [-6.501, -3.894, 19.57], [-7.767, -0.085, 19.003], [-13.239, -5.39, 19.012], [-6.162, 4.016, 19.79], [-11.66, -1.291, 19.773], [-6.544, -1.234, 19.81], [-12.039, -6.546, 19.791], [-6.355, 1.326, 19.591], [-11.76, -3.982, 19.58], [-4.722, -2.657, 21.241], [-10.252, -7.69, 21.303], [-2.762, 0.095, 21.338], [-8.35, -5.034, 21.222], [-9.847, -2.306, 23.236], [-12.528, -2.043, 23.25], [-14.188, -4.251, 23.242], [-15.818, -6.409, 23.234], [-17.469, -8.591, 23.227], [-8.226, -0.131, 23.241], [-13.686, 0.507, 23.18], [-15.341, -1.734, 23.212], [-16.93, -3.906, 23.259], [-18.57, -6.063, 23.21], [-20.23, -8.276, 23.188], [-10.916, 0.158, 23.251], [-11.491, -4.506, 23.216], [-13.133, -6.698, 23.227], [-19.743, -3.541, 23.232], [-21.391, -5.729, 23.246], [-12.1, 2.737, 23.247], [-8.391, -1.695, 25.365], [-11.131, -1.39, 25.364], [-12.747, -3.588, 25.359], [-14.376, -5.772, 25.352], [-16.016, -7.973, 25.347], [-17.659, -10.15, 25.361], [-12.249, 1.116, 25.345], [-13.88, -1.073, 25.332], [-15.507, -3.278, 25.36], [-17.142, -5.47, 25.358], [-18.781, -7.615, 25.296], [-9.499, 0.846, 25.338], [-9.991, -3.921, 25.317], [-16.572, -0.782, 25.317], [-18.24, -2.96, 25.355], [-19.881, -5.148, 25.355], [-21.506, -7.342, 25.353], [-6.936, -1.079, 27.485], [-9.675, -0.766, 27.485], [-11.306, -2.96, 27.485], [-12.937, -5.154, 27.485], [-14.567, -7.348, 27.485], [-16.198, -9.543, 27.485], [-10.783, 1.742, 27.485], [-12.414, -0.452, 27.485], [-14.045, -2.647, 27.485], [-15.676, -4.841, 27.485], [-17.306, -7.035, 27.485], [-18.937, -9.229, 27.485], [-13.522, 2.055, 27.485], [-15.153, -0.139, 27.485], [-16.784, -2.333, 27.485], [-18.414, -4.527, 27.485], [-20.045, -6.722, 27.485], [-9.849, -2.333, 29.672], [-12.588, -2.02, 29.672], [-14.219, -4.214, 29.672], [-15.85, -6.408, 29.672], [-17.48, -8.602, 29.672], [-8.219, -0.139, 29.672], [-13.696, 0.488, 29.672], [-15.327, -1.706, 29.672], [-16.958, -3.9, 29.672], [-18.589, -6.095, 29.672], [-20.219, -8.289, 29.672], [-10.958, 0.174, 29.672], [-11.48, -4.527, 29.672], [-13.111, -6.722, 29.672], [-19.697, -3.587, 29.672], [-21.328, -5.781, 29.672], [-12.066, 2.682, 29.672]]}, "structure_relaxed_by_DFT": {"cell_angstrom": [[-4.955, 5.329, 0.0], [-10.892, -10.657, 0.0], [0.0, 0.0, 35.172]], "elements": ["O", "O", "O", "O", "O", "O", "O", "O", "O", "O", "W", "W", "O", "O", "W", "W", "W", "W", "O", "O", "W", "W", "O", "O", "O", "O", "O", "O", "O", "O", "O", "O", "O", "O", "O", "O", "O", "O", "O", "O", "O", "O", "W", "W", "O", "O", "W", "W", "W", "W", "O", "O", "W", "W", "O", "O", "O", "O", "O", "O", "O", "O", "O", "O", "O", "O", "O", "O", "O", "O", "O", "O", "O", "O", "W", "W", "O", "O", "W", "W", "W", "W", "O", "O", "W", "W", "O", "O", "O", "O", "O", "O", "O", "O", "O", "O", "O", "O", "O", "O", "O", "O", "O", "O", "O", "O", "W", "W", "O", "O", "W", "W", "W", "W", "O", "O", "W", "W", "O", "O", "O", "O", "O", "O", "O", "O", "O", "O", "Rh", "Rh", "Rh", "Rh", "Rh", "Rh", "Rh", "Rh", "Rh", "Rh", "Rh", "Rh", "Rh", "Rh", "Rh", "Rh", "Rh", "Rh", "Rh", "Rh", "Rh", "Rh", "Rh", "Rh", "Rh", "Rh", "Rh", "Rh", "Rh", "Rh", "Rh", "Rh", "Rh", "Rh", "Rh", "Rh", "Rh", "Rh", "Rh", "Rh", "Rh", "Rh", "Rh", "Rh", "Rh", "Rh", "Rh", "Rh", "Rh", "Rh", "Rh", "Rh", "Rh", "Rh", "Rh", "Rh", "Rh", "Rh", "Rh", "Rh", "Rh", "Rh", "Rh", "Rh", "Rh", "Rh", "Rh", "Rh"], "positions_angstrom": [[-7.886, 0.267, 5.506], [-13.332, -5.062, 5.506], [-4.631, 2.788, 5.5], [-10.078, -2.541, 5.5], [-6.612, -3.973, 7.449], [-12.058, -9.302, 7.449], [-1.372, -1.205, 7.168], [-6.818, -6.534, 7.168], [-6.393, -1.299, 7.172], [-11.839, -6.628, 7.172], [-2.588, -0.074, 7.977], [-8.034, -5.403, 7.977], [-6.269, 1.454, 7.33], [-11.715, -3.875, 7.33], [-5.461, -2.696, 7.947], [-10.907, -8.024, 7.947], [-4.825, 2.874, 7.171], [-10.271, -2.454, 7.171], [-3.939, -1.248, 7.955], [-9.386, -6.576, 7.955], [-7.607, 0.231, 7.167], [-13.053, -5.098, 7.167], [-3.675, 1.396, 7.634], [-9.122, -3.933, 7.634], [-3.988, -3.794, 7.674], [-9.434, -9.123, 7.674], [-14.489, -6.492, 7.599], [-9.043, -1.163, 7.599], [-5.77, -2.612, 9.642], [-11.216, -7.94, 9.642], [-2.152, -0.018, 9.65], [-7.598, -5.347, 9.65], [-7.35, 0.025, 9.49], [-12.796, -5.304, 9.49], [-5.255, 2.887, 9.48], [-10.701, -2.441, 9.48], [-4.104, -1.154, 11.272], [-9.55, -6.483, 11.272], [-3.635, 1.543, 11.218], [-9.081, -3.785, 11.218], [-3.922, -3.795, 11.185], [-9.368, -9.124, 11.185], [-2.76, -0.066, 11.748], [-8.206, -5.394, 11.748], [-9.214, -1.071, 11.279], [-14.661, -6.399, 11.279], [-5.391, -2.744, 11.793], [-10.837, -8.072, 11.793], [-4.925, 2.899, 11.188], [-10.371, -2.43, 11.188], [-11.989, -9.434, 11.836], [-6.543, -4.106, 11.836], [-7.568, 0.192, 11.204], [-13.015, -5.136, 11.204], [-6.404, 3.903, 11.801], [-11.85, -1.425, 11.801], [-6.691, -1.37, 11.801], [-12.137, -6.699, 11.801], [-6.222, 1.307, 11.624], [-11.668, -4.022, 11.624], [-4.888, -2.607, 13.429], [-10.335, -7.936, 13.429], [-2.996, 0.11, 13.436], [-8.442, -5.219, 13.436], [-8.197, 0.11, 13.567], [-13.643, -5.219, 13.567], [-4.643, 2.722, 13.574], [-10.089, -2.607, 13.574], [-6.472, -4.031, 15.299], [-11.919, -9.37, 15.329], [-1.502, -1.378, 15.184], [-6.959, -6.7, 15.135], [-6.644, -1.445, 15.139], [-12.1, -6.773, 15.164], [-2.374, 0.186, 15.755], [-7.825, -5.134, 15.711], [-6.3, 1.216, 15.184], [-11.751, -4.108, 15.175], [-5.171, -2.445, 15.738], [-10.626, -7.772, 15.761], [-5.146, 2.586, 15.208], [-10.602, -2.736, 15.205], [-4.017, -1.083, 15.708], [-9.476, -6.411, 15.72], [-7.95, -0.078, 15.249], [-13.401, -5.4, 15.25], [-3.672, 1.521, 15.804], [-9.128, -3.804, 15.805], [-3.887, -3.799, 15.784], [-9.342, -9.12, 15.772], [-14.75, -6.494, 15.72], [-9.306, -1.165, 15.711], [-5.548, -2.454, 17.465], [-11.002, -7.805, 17.489], [-2.129, 0.032, 17.496], [-7.559, -5.312, 17.442], [-7.334, -0.137, 17.33], [-12.795, -5.358, 17.325], [-5.497, 2.738, 17.338], [-10.994, -2.512, 17.324], [-3.861, -1.139, 19.208], [-9.337, -6.466, 19.142], [-3.712, 1.542, 19.271], [-9.158, -3.782, 19.025], [-8.852, 1.428, 19.076], [-14.291, -3.883, 19.297], [-2.412, 0.197, 19.629], [-7.882, -5.108, 19.552], [-9.152, -1.219, 19.167], [-14.607, -6.537, 19.05], [-5.082, -2.475, 19.556], [-10.543, -7.77, 19.592], [-5.178, 2.658, 19.031], [-10.627, -2.646, 19.005], [-11.94, -9.229, 19.647], [-6.502, -3.906, 19.566], [-7.747, -0.059, 19.006], [-13.214, -5.371, 19.004], [-6.184, 4.001, 19.788], [-11.681, -1.308, 19.78], [-6.541, -1.234, 19.813], [-12.041, -6.548, 19.789], [-6.342, 1.333, 19.515], [-11.751, -3.981, 19.511], [-4.734, -2.671, 21.258], [-10.288, -7.705, 21.324], [-2.734, 0.109, 21.36], [-8.345, -5.016, 21.238], [-9.854, -2.308, 23.219], [-12.542, -2.035, 23.231], [-14.197, -4.245, 23.227], [-15.824, -6.411, 23.216], [-17.47, -8.595, 23.21], [-8.228, -0.132, 23.219], [-13.687, 0.501, 23.17], [-15.341, -1.735, 23.209], [-16.942, -3.903, 23.24], [-18.589, -6.06, 23.201], [-20.239, -8.278, 23.182], [-10.933, 0.158, 23.232], [-11.495, -4.502, 23.208], [-13.127, -6.694, 23.212], [-19.74, -3.541, 23.218], [-21.386, -5.736, 23.228], [-12.096, 2.732, 23.228], [-8.39, -1.699, 25.353], [-11.132, -1.386, 25.358], [-12.752, -3.583, 25.352], [-14.384, -5.776, 25.351], [-16.021, -7.974, 25.344], [-17.66, -10.152, 25.35], [-12.242, 1.123, 25.338], [-13.873, -1.072, 25.327], [-15.505, -3.28, 25.354], [-17.138, -5.466, 25.349], [-18.776, -7.621, 25.295], [-9.503, 0.835, 25.334], [-10.001, -3.914, 25.316], [-16.582, -0.774, 25.319], [-18.236, -2.957, 25.347], [-19.879, -5.147, 25.35], [-21.505, -7.339, 25.348], [-6.938, -1.081, 27.454], [-9.677, -0.768, 27.454], [-11.307, -2.962, 27.454], [-12.938, -5.156, 27.454], [-14.569, -7.35, 27.454], [-16.199, -9.544, 27.454], [-10.785, 1.74, 27.454], [-12.416, -0.454, 27.454], [-14.046, -2.648, 27.454], [-15.677, -4.842, 27.454], [-17.308, -7.037, 27.454], [-18.938, -9.231, 27.454], [-13.524, 2.053, 27.454], [-15.154, -0.141, 27.454], [-16.785, -2.335, 27.454], [-18.416, -4.529, 27.454], [-20.046, -6.723, 27.454], [-9.851, -2.335, 29.641], [-12.59, -2.021, 29.641], [-14.22, -4.216, 29.641], [-15.851, -6.41, 29.641], [-17.482, -8.604, 29.641], [-8.22, -0.141, 29.641], [-13.698, 0.486, 29.641], [-15.329, -1.708, 29.641], [-16.959, -3.902, 29.641], [-18.59, -6.096, 29.641], [-20.221, -8.29, 29.641], [-10.959, 0.173, 29.641], [-11.482, -4.529, 29.641], [-13.112, -6.723, 29.641], [-19.698, -3.589, 29.641], [-21.329, -5.783, 29.641], [-12.067, 2.68, 29.641]]}, "run_times": ["search of a film's placings with PET-MAD (196 atoms): 306 s on 16 vCPUs (AMD EPYC).", "r²SCAN+rVV10 relaxation of a slab, 5 runs (68 to 196 atoms): 62 to 694 s each on 16 vCPUs (AMD EPYC).", "r²SCAN+rVV10 levels of a slab (196 atoms): 197 s on 16 vCPUs (AMD EPYC)."]}